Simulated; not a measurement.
{"formula": "BaGa2Ge2O8", "space_group": "P2_1/c", "property": "Bader charges", "method": {"name": "r²SCAN, with Bader's analysis of the density", "program": "our DFT code", "known_error": "In our tests on over 100 crystals, our DFT code's and VASP's mean charges of an element differed by 0.01 e in the median, and by about 0.3 e at most, in perchlorates, where our DFT code's match a calculation with all the electrons."}, "notes": ["A Bader charge is not an oxidation state: in a salt it's usually smaller, and in an alloy it also counts how the atoms share the space.", "Our own script averages the atoms' charges, and gives any maximum of the density on a bond between two like atoms of a non-metal or metalloid to those atoms.", "The remaining notes are on the crystal's structure and ground state.", "The gap in r²SCAN is typically 20 to 30% too narrow, by our tests."], "structure": {"cell": {"a": 8.794, "b": 9.954, "c": 9.372, "beta": 90.32}, "sites": [["Ba", "4e", 0.2499, 0.0879, 0.1087], ["Ga", "4e", 0.0712, 0.6919, 0.0615], ["Ga", "4e", 0.4328, 0.0798, 0.7288], ["Ge", "4e", 0.0628, 0.0835, 0.7355], ["Ge", "4e", 0.4386, 0.6961, 0.065], ["O", "4e", 0.006, 0.0771, 0.3027], ["O", "4e", 0.0587, 0.6336, 0.6257], ["O", "4e", 0.0629, 0.1916, 0.5898], ["O", "4e", 0.2447, 0.0879, 0.8137], ["O", "4e", 0.2609, 0.6433, 0.0065], ["O", "4e", 0.4297, 0.1906, 0.5746], ["O", "4e", 0.4411, 0.6363, 0.624], ["O", "4e", 0.4928, 0.0896, 0.2992]], "relaxed_in": "r²SCAN", "starting_structure": "a measured one from the Crystallography Open Database"}, "values": {"mean_charges_e": {"Ba": 1.7, "Ga": 1.97, "Ge": 2.48, "O": -1.33}, "mean_basin_volumes_Å3": {"Ba": 25.7, "Ga": 9.0, "Ge": 8.1, "O": 17.7}}, "ground_state": {"method": "r²SCAN", "program": "our DFT code", "energy_above_hull_meV_per_atom": 0, "magnetic_order": "none"}, "notes_on_the_results": {"notes": ["The remaining notes are on the crystal's structure and ground state.", "An estimate puts this formula's other structure higher. It rests on a stored DFT result in our DFT code's r²SCAN+rVV10, shifted by a fit to the scale of our DFT code's r²SCAN. Only the shift depends on a structure that a learned potential relaxed."]}, "run_times": {"this_property": ["Our DFT code, r²SCAN single point with Bader charges (52 atoms, 54 k-points): 38 s on 16 vCPUs (AMD EPYC)."]}}